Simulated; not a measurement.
{"formula": "C13H8CuF3N2Se", "space_group": "C2/m", "property": "band gap", "method": {"name": "HSE06, without phonons or spin–orbit coupling, but for the values that name the coupling", "program": "dft", "known_error": ""}, "notes": ["Coordinates of k are in the reciprocal axes of the conventional cell."], "values": {"band_gap_eV": 1.83, "gap_type": "direct", "valence_top_at": "zone-boundary point k = (0, 1, 0.5)", "conduction_bottom_at": "zone-boundary point k = (0, 1, 0.5)", "least_direct_gap_eV": 1.83, "band_gap_with_spin_orbit_eV": 1.82}, "structure": {"cell": {"a": 9.819, "b": 17.876, "c": 7.83, "beta": 114.78}, "sites": [["N", "8j", 0.0547, 0.1554, 0.8694], ["H", "8j", 0.056, 0.4117, 0.8846], ["H", "8j", 0.1342, 0.0996, 0.7005], ["H", "8j", 0.1577, 0.3399, 0.6886], ["H", "8j", 0.2066, 0.2138, 0.5815], ["Cu", "4g", 0, 0.0708, 0], ["C", "4i", 0.2407, 0, 0.4316], ["C", "8j", 0.0304, 0.3598, 0.9363], ["C", "8j", 0.0304, 0.2228, 0.9314], ["C", "8j", 0.0631, 0.2913, 0.867], ["C", "8j", 0.1163, 0.1542, 0.7473], ["C", "8j", 0.1289, 0.2882, 0.7383], ["C", "8j", 0.1562, 0.2192, 0.6802], ["Se", "4i", 0.2229, 0, 0.1742], ["F", "4i", 0.1079, 0, 0.4445], ["F", "8j", 0.1833, 0.4395, 0.4691]], "relaxed_in": "r²SCAN+rVV10", "starting_structure": "a measured one from the Crystallography Open Database"}, "ground_state": {"method": "r²SCAN+rVV10", "program": "dft", "energy_above_hull_meV_per_atom": 297, "band_gap_eV": 0.88, "magnetic_order": "none"}, "notes_on_the_results": {"notes": ["The gap with spin–orbit coupling is HSE06's, less the 0.01 eV that the coupling takes from the gap in r²SCAN on this structure.", "The remaining notes are on the crystal's structure and ground state.", "Its volume ends 5% smaller than in the measured structure from which it began. The calculation leaves out thermal and zero-point expansion."]}, "run_times": {"this_property": ["HSE06 single point with band energies (56 atoms, 24 k-points, bands at 3 k-points): 80 s on 32 vCPUs (Intel Xeon).", "r²SCAN single point, 2 runs (56 atoms): 11 s (20 k-points) and 25 s (60 k-points) on 16 vCPUs (Intel Xeon).", "r²SCAN single point with band energies, 2 runs (56 atoms, 48 k-points): 35 s (bands at 25 k-points) and 51 s (bands at 80 k-points) on 16 vCPUs (Intel Xeon).", "r²SCAN+SOC single point with band energies (56 atoms, 24 k-points, with a search for the band edges over many further k-points): 62 s on 16 vCPUs (Intel Xeon).", "Together these used 92 vCPU-minutes.", "Of these, the runs added for a study of the band edges with spin–orbit coupling (methods run: r²SCAN, r²SCAN+SOC) used 49 vCPU-minutes.", "A calculation may also rest on runs that weren't added for it."]}}